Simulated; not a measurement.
{"formula": "KLi3PbO4", "space_group": "P-1", "property": "orbital make-up of the electronic states", "method": {"name": "r²SCAN, with Löwdin's projections of the states", "program": "our DFT code", "known_error": "In our tests on 61 crystals, our DFT code and VASP agreed within 0.05 eV on a centre and 1 point on a share nine times in ten, but another choice of orbitals often changes a share by 10 to 60% of itself, and typically moves a centre by 0.1 eV, or by 0.3 for an early metal's d and 0.7 for a metal's p."}, "notes": ["Our DFT code projects the states on free atoms' orbitals, made orthogonal by Löwdin's method, and our own script averages over energy, so counts and shares are approximate.", "A shell's centre is the mean energy of the middle 80% of its filled states, over all its element's atoms, and its marks are the means around their 10% and 90% points. Its count includes its share of the bonds, so a formally empty shell has one too.", "What a shell has below the lowest energy that is counted, as in the 2s bands of N, O and F, is left out, so its count can be short.", "Energies are from the valence-band top, and states are counted down to −12 eV, or −17 for K 3p and Pb 6s. A shell may have gaps between its marks, so its centre is a mean and needn't be a level. Weight in a distant band can pull a mark far out, and the centre too.", "The shares of the highest filled and the lowest empty state are means over any states that are degenerate with them. Those within 0.3 eV can differ, since a flatter band nearby can outweigh that state.", "The rest of the states lies in shells that aren't named, such as most elements' outer s, or in no orbital, as between the atoms. At the lowest empty state it is so large that the named shells are a poor description. Most metals' empty p shells aren't projected on, so their neighbours' counts and shares take in part of that weight.", "These states are calculated without spin–orbit coupling, which would split Pb 6p.", "The remaining notes are on the crystal's structure and ground state.", "The gap in r²SCAN is typically 20 to 30% too narrow, by our tests."], "structure": {"cell": {"a": 5.934, "b": 5.919, "c": 6.942, "alpha": 71.9, "beta": 73.08, "gamma": 88.25}, "sites": [["K", "2i", 0.011, 0.4888, 0.25], ["Li", "2i", 0.1279, 0.0514, 0.0927], ["Li", "2i", 0.1644, 0.0661, 0.5531], ["Li", "2i", 0.4607, 0.6834, 0.8452], ["Pb", "2i", 0.4936, 0.2435, 0.7037], ["O", "2i", 0.1719, 0.8807, 0.3657], ["O", "2i", 0.2328, 0.9397, 0.8327], ["O", "2i", 0.3281, 0.3446, 0.9702], ["O", "2i", 0.3615, 0.3622, 0.4353]], "relaxed_in": "r²SCAN", "starting_structure": "a measured one from the Crystallography Open Database"}, "values": {"filled_shells": {"K 3p": {"electrons_per_atom": 5.9, "centre_eV": -11.93, "lower_mark_eV": -12.0, "upper_mark_eV": -11.7}, "Pb 6s": {"electrons_per_atom": 1.0, "centre_eV": -6.37, "lower_mark_eV": -8.7, "upper_mark_eV": -6.0}, "Pb 6p": {"electrons_per_atom": 1.0, "centre_eV": -2.64, "lower_mark_eV": -3.2, "upper_mark_eV": -1.7}, "O 2p": {"electrons_per_atom": 5.2, "centre_eV": -1.22, "lower_mark_eV": -3.2, "upper_mark_eV": -0.2}}, "shares_within_0.3_eV_of_the_valence_band_top_percent": {"O 2p": 97, "the rest": 3}, "shares_within_0.3_eV_of_the_conduction_band_bottom_percent": {"O 2p": 43, "Pb 6s": 19, "Pb 6p": 1, "the rest": 38}, "shares_of_the_highest_filled_state_percent": {"O 2p": 97, "the rest": 3}, "shares_of_the_lowest_empty_state_percent": {"O 2p": 39, "Pb 6s": 17, "the rest": 44}}, "ground_state": {"method": "r²SCAN", "program": "our DFT code", "energy_above_hull_meV_per_atom": 0, "magnetic_order": "none"}, "notes_on_the_results": {"notes": ["The highest energy at which K 3p holds most of the states is −11.63 eV, and the next band begins 4.80 eV above that."]}, "run_times": {"this_property": ["Our DFT code, r²SCAN single point with density of states (18 atoms, 100 k-points, 900-point k-mesh for the density of states): 29 s on 16 vCPUs (AMD EPYC)."]}}